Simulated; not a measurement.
{"material": "amorphous Si₀.₈Al₀.₂O₁.₉ on Si", "family": "amorphous insulators on silicon, germanium and other cubic channels", "design": {"channel": "Si", "host": "Si", "guest": "Al", "share": 0.2, "nitrogen": 0}, "what": "one cell of amorphous Si₀.₈Al₀.₂O₁.₉", "formula": "Al8O76Si32", "method": "Quenched from the melt with the learned potential PET-MAD, which also gave the vibrations, and relaxed with its cell in r²SCAN (our DFT code). The gap with vibrations is from one snapshot, so its difference from the gap at rest is noisy. A gap is at Γ. It passes over one filled level for every 20 anions, and up to as many empty ones that are spread over fewer than ten atoms. The optical permittivity is from r²SCAN in VASP.", "check_against_measurements": {"summary": "This method failed its check, against internal photoemission from one group on 12 channels and photoemission from seven groups on silicon. Between channels, a change in the insulator's conduction edge over the channel's valence edge was 0.68 eV off (root mean square), where 0.5 was allowed and predicting no change gives 0.70. A change of insulator was 0.69 eV off for electrons, against 0.64, and 0.87 for holes, against 0.92. Without silica, both were about twice as far off as predicting no change. Against internal photoemission, the conduction edges of insulators other than silica lay 0.5 eV too low on silicon, on average, and 0.5 eV too high on germanium. Barriers for holes were 0.7 eV too high on average, and Al₂O₃'s and HfO₂'s on silicon 0.9 to 2.3 eV too high. Nine of the alloy channels weren't compared, SiGe among them. The channel's gap, which the barrier for electrons subtracts, is unchecked, as are the density, the permittivity and the bonds.", "properties": {}}, "caveats": ["By our own rule, a cell is partly crystallised if its cations' strongest Bragg peak is over half a perfect crystal's. Glassy ones have 0.15 to 0.4 of it, and some lie between.", "The hybrid's gaps of these glasses can miss those of real films by about 2 eV either way. Silica's is 9.9 eV against a measured 8.9 (Afanas'ev and Stesmans, 2000)."], "quench_ps": 13.8, "partly_crystallised": false, "density_g_cm3": 2.239, "optical_permittivity_zz": 2.146, "gap_ev": {"r2scan": 5.247, "hse06": 6.371, "dielectric_dependent_pbe0": 9.376, "dielectric_dependent_pbe0_with_vibrations": 8.981}, "cations": {"Al": {"anions_around": 4.0, "median_bond_angstrom": 1.745}, "Si": {"anions_around": 4.0, "median_bond_angstrom": 1.62}}, "largest_force_left_ev_angstrom": 0.037, "structure_from_learned_potential": {"lattice_angstrom": [[12.028, 0.0, 0.0], [0.0, 12.028, 0.0], [0.0, 0.0, 12.028]], "sites_fractional": [["O", 0.3334, 0.3513, 0.9265], ["O", 0.6697, 0.3383, 0.9118], ["O", 0.4737, 0.6195, 0.9578], ["O", 0.3865, 0.7791, 0.1552], ["Si", 0.4445, 0.6287, 0.4573], ["O", 0.6695, 0.1914, 0.5016], ["O", 0.5779, 0.9885, 0.9782], ["Si", 0.67, 0.8696, 0.3526], ["Si", 0.7269, 0.415, 0.0032], ["Si", 0.6404, 0.8874, 0.6103], ["O", 0.0068, 0.0489, 0.8037], ["Al", 0.8077, 0.8177, 0.7792], ["Si", 0.1458, 0.8855, 0.3854], ["O", 0.2262, 0.2714, 0.0732], ["Si", 0.6743, 0.8951, 0.9823], ["O", 0.1855, 0.5104, 0.2842], ["Si", 0.9347, 0.3201, 0.4285], ["Si", 0.9915, 0.4114, 0.0428], ["Si", 0.9997, 0.1891, 0.5641], ["Si", 0.8326, 0.6599, 0.3135], ["O", 0.9768, 0.4404, 0.4671], ["O", 0.7594, 0.9029, 0.8804], ["O", 0.0081, 0.2906, 0.1071], ["O", 0.7188, 0.7989, 0.6693], ["Si", 0.1856, 0.8359, 0.6271], ["Si", 0.9966, 0.5702, 0.4966], ["O", 0.4607, 0.3187, 0.1109], ["O", 0.7335, 0.5749, 0.3134], ["O", 0.4206, 0.6756, 0.3329], ["O", 0.204, 0.1562, 0.8116], ["O", 0.1745, 0.9443, 0.8744], ["Al", 0.1648, 0.1399, 0.3597], ["O", 0.0462, 0.2235, 0.4326], ["O", 0.5749, 0.5957, 0.4626], ["O", 0.0936, 0.1134, 0.9998], ["O", 0.0265, 0.8288, 0.3491], ["Si", 0.3838, 0.6537, 0.8652], ["Si", 0.4589, 0.0503, 0.9632], ["O", 0.4242, 0.7261, 0.5445], ["O", 0.4743, 0.2859, 0.4598], ["O", 0.795, 0.7967, 0.3491], ["O", 0.4786, 0.3782, 0.772], ["O", 0.1877, 0.816, 0.4941], ["O", 0.5776, 0.8174, 0.2733], ["O", 0.484, 0.095, 0.5482], ["Si", 0.9208, 0.8345, 0.2714], ["O", 0.0305, 0.5127, 0.1288], ["O", 0.7384, 0.9246, 0.0973], ["O", 0.0807, 0.4084, 0.9429], ["O", 0.3229, 0.5408, 0.8238], ["O", 0.7083, 0.9879, 0.3046], ["O", 0.1272, 0.0122, 0.4129], ["Si", 0.3558, 0.4103, 0.8056], ["Si", 0.1216, 0.0684, 0.8764], ["O", 0.3842, 0.0958, 0.0644], ["O", 0.6711, 0.4029, 0.4494], ["Si", 0.6306, 0.5091, 0.3769], ["O", 0.1277, 0.9547, 0.6479], ["O", 0.2323, 0.8649, 0.2852], ["O", 0.2513, 0.3625, 0.7323], ["O", 0.9044, 0.954, 0.2199], ["Al", 0.229, 0.5393, 0.4132], ["Si", 0.1563, 0.5592, 0.1621], ["O", 0.8625, 0.4235, 0.005], ["Al", 0.2151, 0.4004, 0.9958], ["O", 0.6318, 0.8612, 0.4774], ["O", 0.9476, 0.6295, 0.6082], ["O", 0.1698, 0.6951, 0.1681], ["O", 0.3059, 0.8407, 0.6811], ["O", 0.8908, 0.2661, 0.5455], ["O", 0.6288, 0.2576, 0.2958], ["O", 0.9551, 0.0666, 0.5919], ["O", 0.3151, 0.1997, 0.6174], ["O", 0.6809, 0.0141, 0.6226], ["Si", 0.7817, 0.0088, 0.1905], ["Si", 0.2187, 0.2358, 0.7023], ["Si", 0.39, 0.185, 0.505], ["Si", 0.4855, 0.7284, 0.2286], ["O", 0.0961, 0.2321, 0.644], ["O", 0.2957, 0.7494, 0.9039], ["Al", 0.3778, 0.2397, 0.0287], ["Si", 0.0035, 0.984, 0.686], ["O", 0.2301, 0.8808, 0.0637], ["Al", 0.5612, 0.3549, 0.1963], ["O", 0.5462, 0.4661, 0.2853], ["Si", 0.5885, 0.6424, 0.0222], ["O", 0.356, 0.5305, 0.4732], ["O", 0.1283, 0.1471, 0.2223], ["O", 0.8975, 0.7159, 0.2067], ["Al", 0.5665, 0.2738, 0.8275], ["Si", 0.6073, 0.1259, 0.6037], ["O", 0.4789, 0.1761, 0.9063], ["Si", 0.2533, 0.8015, 0.1682], ["O", 0.3863, 0.9504, 0.9048], ["O", 0.9321, 0.8657, 0.6864], ["O", 0.6074, 0.1969, 0.7138], ["O", 0.5584, 0.6456, 0.1537], ["O", 0.6339, 0.7654, 0.9881], ["O", 0.6765, 0.542, 0.0042], ["O", 0.5169, 0.8838, 0.6619], ["Si", 0.4268, 0.7868, 0.663], ["O", 0.9012, 0.7071, 0.8048], ["O", 0.7912, 0.1367, 0.1652], ["O", 0.2441, 0.5167, 0.0724], ["Si", 0.9794, 0.7238, 0.6994], ["Si", 0.1124, 0.2015, 0.1031], ["Al", 0.7651, 0.2626, 0.2259], ["O", 0.9263, 0.6295, 0.3993], ["O", 0.2995, 0.1661, 0.4081], ["O", 0.8641, 0.3118, 0.3188], ["Si", 0.6068, 0.284, 0.4302], ["O", 0.1271, 0.5876, 0.497], ["O", 0.7007, 0.3605, 0.1307], ["O", 0.4541, 0.701, 0.7607], ["O", 0.1116, 0.7426, 0.693], ["Si", 0.2757, 0.8801, 0.9364]]}, "structure_after_r2scan": {"lattice_angstrom": [[11.859, -0.087, -0.061], [-0.087, 11.987, -0.152], [-0.061, -0.152, 12.162]], "sites_fractional": [["O", 0.3349, 0.3545, 0.927], ["O", 0.6667, 0.3327, 0.9159], ["O", 0.4686, 0.6193, 0.956], ["O", 0.3899, 0.7855, 0.1587], ["Si", 0.4483, 0.6324, 0.4564], ["O", 0.6724, 0.1954, 0.5011], ["O", 0.5791, 0.9858, 0.963], ["Si", 0.6777, 0.8662, 0.3614], ["Si", 0.723, 0.412, 0.0083], ["Si", 0.6455, 0.8896, 0.6156], ["O", 0.0017, 0.051, 0.7986], ["Al", 0.8132, 0.8173, 0.7889], ["Si", 0.1476, 0.89, 0.3821], ["O", 0.2274, 0.2688, 0.0694], ["Si", 0.6734, 0.8927, 0.9856], ["O", 0.1843, 0.5172, 0.2865], ["Si", 0.9332, 0.3193, 0.4322], ["Si", 0.991, 0.411, 0.0445], ["Si", 0.9977, 0.1838, 0.5598], ["Si", 0.8393, 0.6562, 0.3089], ["O", 0.9755, 0.4404, 0.4724], ["O", 0.7732, 0.8979, 0.898], ["O", 0.0077, 0.291, 0.1072], ["O", 0.7172, 0.804, 0.6836], ["Si", 0.1859, 0.8402, 0.6214], ["Si", 0.9989, 0.572, 0.4929], ["O", 0.4603, 0.3197, 0.1094], ["O", 0.7377, 0.5709, 0.3117], ["O", 0.4187, 0.6782, 0.3343], ["O", 0.2045, 0.15, 0.812], ["O", 0.1638, 0.9393, 0.8755], ["Al", 0.1628, 0.142, 0.3568], ["O", 0.0445, 0.2231, 0.4316], ["O", 0.5814, 0.6046, 0.4597], ["O", 0.0887, 0.1123, 0.9975], ["O", 0.029, 0.8301, 0.3412], ["Si", 0.3809, 0.6551, 0.862], ["Si", 0.4588, 0.0485, 0.9567], ["O", 0.4268, 0.7274, 0.5471], ["O", 0.4744, 0.288, 0.4681], ["O", 0.8026, 0.7935, 0.3487], ["O", 0.4784, 0.3772, 0.7725], ["O", 0.1893, 0.8214, 0.4889], ["O", 0.5819, 0.8148, 0.2823], ["O", 0.4868, 0.092, 0.5409], ["Si", 0.9216, 0.8331, 0.2644], ["O", 0.0299, 0.5146, 0.1302], ["O", 0.7167, 0.9248, 0.1091], ["O", 0.0807, 0.407, 0.9463], ["O", 0.3211, 0.5403, 0.8173], ["O", 0.7167, 0.9861, 0.3174], ["O", 0.124, 0.0163, 0.4116], ["Si", 0.3545, 0.409, 0.8062], ["Si", 0.1168, 0.0661, 0.875], ["O", 0.3903, 0.0955, 0.0609], ["O", 0.6718, 0.4077, 0.4519], ["Si", 0.633, 0.5113, 0.3778], ["O", 0.1272, 0.9587, 0.6448], ["O", 0.2358, 0.875, 0.2831], ["O", 0.2494, 0.3551, 0.734], ["O", 0.9026, 0.9503, 0.2116], ["Al", 0.2319, 0.5423, 0.4143], ["Si", 0.1575, 0.5623, 0.1649], ["O", 0.86, 0.4223, 0.008], ["Al", 0.2169, 0.3998, 0.9992], ["O", 0.644, 0.8536, 0.4852], ["O", 0.9407, 0.6368, 0.5963], ["O", 0.1714, 0.6988, 0.169], ["O", 0.3064, 0.8462, 0.6787], ["O", 0.8902, 0.2639, 0.5462], ["O", 0.6242, 0.26, 0.2988], ["O", 0.9493, 0.0613, 0.5848], ["O", 0.318, 0.1907, 0.6201], ["O", 0.6874, 0.0178, 0.6197], ["Si", 0.7768, 0.0066, 0.1977], ["Si", 0.2197, 0.2267, 0.703], ["Si", 0.3905, 0.1831, 0.5066], ["Si", 0.4858, 0.7297, 0.2321], ["O", 0.0969, 0.2209, 0.642], ["O", 0.2889, 0.7471, 0.9016], ["Al", 0.3788, 0.2383, 0.0244], ["Si", 0.0007, 0.9855, 0.6809], ["O", 0.2301, 0.8815, 0.0629], ["Al", 0.5582, 0.3558, 0.1997], ["O", 0.543, 0.4675, 0.2891], ["Si", 0.5843, 0.6408, 0.0238], ["O", 0.3618, 0.5299, 0.4707], ["O", 0.1279, 0.149, 0.2198], ["O", 0.8957, 0.7129, 0.2003], ["Al", 0.5642, 0.2718, 0.8254], ["Si", 0.6106, 0.1269, 0.5995], ["O", 0.4747, 0.1739, 0.9002], ["Si", 0.2552, 0.8071, 0.1682], ["O", 0.3795, 0.9491, 0.9007], ["O", 0.9306, 0.8655, 0.6853], ["O", 0.6068, 0.1972, 0.7107], ["O", 0.5549, 0.6459, 0.1538], ["O", 0.632, 0.7621, 0.9878], ["O", 0.671, 0.5382, 0.0084], ["O", 0.5192, 0.8898, 0.663], ["Si", 0.428, 0.791, 0.6646], ["O", 0.9073, 0.706, 0.8007], ["O", 0.7862, 0.1342, 0.1717], ["O", 0.2468, 0.5158, 0.0788], ["Si", 0.9782, 0.7262, 0.6925], ["Si", 0.1113, 0.201, 0.1016], ["Al", 0.7614, 0.2624, 0.2293], ["O", 0.9404, 0.6245, 0.3861], ["O", 0.2983, 0.169, 0.4091], ["O", 0.8617, 0.3119, 0.3227], ["Si", 0.6067, 0.287, 0.4334], ["O", 0.1318, 0.5875, 0.5016], ["O", 0.6991, 0.3593, 0.1347], ["O", 0.4527, 0.7077, 0.7627], ["O", 0.112, 0.7451, 0.6835], ["Si", 0.2686, 0.8782, 0.9351]]}, "run_times": ["r²SCAN and HSE06 on the channel's crystal in our DFT code (8 atoms): 26 s on 16 vCPUs (Intel Xeon).", "melt, quench and vibrations of the glass with PET-MAD, 6 runs (116 atoms): 2,184 to 2,346 s each on 4 vCPUs (AMD EPYC).", "r²SCAN relaxation of the glass in our DFT code, 6 runs (116 atoms): 107 to 225 s each on 16 vCPUs (AMD EPYC, Intel Xeon).", "levels of the glass in our DFT code, once with HSE06 and twice with dielectric-dependent PBE0, 6 runs (116 atoms): 189 to 423 s each on 16 vCPUs (AMD EPYC).", "melt and quench of the insulator on the channel with PET-MAD, 10 runs (220 atoms): 942 to 1,181 s each on 16 vCPUs (AMD EPYC).", "r²SCAN relaxation of the stack in our DFT code, 10 runs (220 atoms): 77 to 316 s each on 16 vCPUs (AMD EPYC, Intel Xeon)."]}